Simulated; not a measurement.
{"formula": "Li2Sr6Cr2ON8", "space_group": "P-1", "property": "Seebeck coefficient against doping and temperature", "of": {"carriers": "electrons"}, "method": {"name": "Boltzmann equation at a constant relaxation time, on r²SCAN's bands with spin–orbit coupling", "program": "The DFT code and BoltzTraP2 26.3.1", "known_error": "In our only tests with gaps over 1 eV in r²SCAN, on three oxides and TiCoSb, whose gaps reach 2.2 eV, it fell short of all 14 measured coefficients, typically by a third."}, "notes": ["BoltzTraP2 interpolated the bands from 373 k-points that symmetry leaves distinct, and misses further points near the edges by about 1 meV.", "Each mass is that of one parabolic band with as many electrons and the same conductivity or Seebeck coefficient.", "The values without an axis are for grains of all orientations side by side. In so low a symmetry the axes are the conductivity's principal ones, which are found anew at each doping and temperature.", "While one sign of carrier conducts, the coefficient depends on how the relaxation time changes with energy, and not on its length. The second set of values has scattering in proportion to the density of states, which in doped crystals missed measurements by more, nearly always falling short, and sometimes had the wrong sign.", "The highest power factor is sought among the dopings of 10¹⁷ to 10²¹ per cm³ that give the coefficient the carriers' own sign, and leave the Fermi level within 0.5 eV of the gap.", "Doping only moves the Fermi level in the static crystal's bands, which is crude at 10²¹ per cm³. Phonon drag and polarons are left out, and whether the crystal can be so doped or so heated isn't calculated.", "The remaining notes are on the crystal's structure and ground state.", "The gap in r²SCAN is typically 20 to 30% too narrow, by our tests."], "values": {"net_doping_per_cm3": [1e+18, 1e+19, 1e+20, 1e+21], "seebeck_coefficient_microvolt_per_K": {"300 K": [-616, -418, -227, -85], "600 K": [-714, -516, -320, -141], "900 K": [-760, -562, -364, -172]}, "seebeck_coefficient_with_scattering_by_density_of_states_microvolt_per_K": {"300 K": [-552, -355, -166, -31], "600 K": [-649, -450, -255, -86], "900 K": [-705, -507, -310, -125]}, "seebeck_coefficient_by_axis_microvolt_per_K": {"best conducting": {"300 K": [-608, -410, -218, -87], "600 K": [-704, -506, -311, -152], "900 K": [-768, -570, -373, -180]}, "second": {"300 K": [-623, -426, -236, -85], "600 K": [-724, -526, -329, -130], "900 K": [-751, -553, -355, -164]}, "third": {"300 K": [-622, -424, -233, -84], "600 K": [-714, -516, -320, -139], "900 K": [-759, -561, -364, -171]}}, "conductivity_over_relaxation_time_1e18_per_ohm_m_s": {"300 K": [0.014, 0.14, 1.3, 9.6], "600 K": [0.01, 0.1, 0.98, 8.1], "900 K": [0.0078, 0.077, 0.76, 6.7]}, "conductivity_over_relaxation_time_by_axis_1e18_per_ohm_m_s": {"best conducting": {"300 K": [0.018, 0.18, 1.7, 11], "600 K": [0.012, 0.12, 1.2, 9.9], "900 K": [0.0094, 0.094, 0.93, 8.4]}, "second": {"300 K": [0.015, 0.15, 1.4, 11], "600 K": [0.011, 0.11, 1.1, 9.1], "900 K": [0.0088, 0.088, 0.86, 7.3]}, "third": {"300 K": [0.009, 0.09, 0.87, 6.4], "600 K": [0.0067, 0.066, 0.65, 5.4], "900 K": [0.0051, 0.051, 0.5, 4.4]}}, "fermi_level_above_the_conduction_band_bottom_eV": {"300 K": [-0.12, -0.06, 0.0, 0.1], "600 K": [-0.31, -0.19, -0.07, 0.08], "900 K": [-0.52, -0.35, -0.17, 0.03]}, "conductivity_mass_in_electron_masses": {"300 K": [2.0, 2.0, 2.1, 2.9], "600 K": [2.8, 2.8, 2.9, 3.5], "900 K": [3.6, 3.6, 3.7, 4.2]}, "seebeck_mass_in_electron_masses": {"300 K": [2.6, 2.6, 2.6, 3.0], "600 K": [2.8, 2.8, 2.8, 2.8], "900 K": [2.6, 2.6, 2.6, 2.5]}, "highest_power_factor_over_relaxation_time_1e10_W_per_m_K2_s": {"300 K": 7.9, "600 K": 17, "900 K": 20}, "doping_at_that_power_factor_per_cm3": {"300 K": 3e+20, "600 K": 7e+20, "900 K": 9e+20}, "seebeck_coefficient_at_that_power_factor_microvolt_per_K": {"300 K": -151, "600 K": -168, "900 K": -185}, "gap_of_these_bands_eV": 2.01}, "structure": {"cell": {"a": 6.146, "b": 6.823, "c": 7.523, "alpha": 82.3, "beta": 75.16, "gamma": 70.02}, "sites": [["Li", "2i", 0.2746, 0.9906, 0.0912], ["Sr", "2i", 0.2008, 0.6886, 0.4665], ["Sr", "2i", 0.206, 0.6357, 0.929], ["Sr", "2i", 0.299, 0.1197, 0.6986], ["Cr", "2i", 0.2878, 0.2875, 0.2505], ["O", "1a", 0, 0, 0], ["N", "2i", 0.0348, 0.5096, 0.2656], ["N", "2i", 0.214, 0.0696, 0.3562], ["N", "2i", 0.4217, 0.2444, 0.0208], ["N", "2i", 0.4859, 0.3191, 0.3647]], "relaxed_in": "r²SCAN", "starting_structure": "a measured one from the Crystallography Open Database"}, "ground_state": {"method": "r²SCAN", "program": "dft", "energy_above_hull_meV_per_atom": 0, "magnetic_order": "none"}, "notes_on_the_results": {"notes": ["The bands have a gap of 2.01 eV, against a gap of 2.01 eV without spin–orbit coupling.", "Within 0.3 eV of their bottom, the conduction bands have minima at a point near k = (0.35, 0.4, −0.02) (2 valleys) and at the zone-boundary point k = (0.5, 0.5, 0) (one valley, 0.12 eV higher). Here k is in the reciprocal axes of the conventional cell. Valleys with a barrier of under 15 meV between them count as one."]}, "run_times": {"this_property": ["r²SCAN+SOC single point with band energies, 4 runs (19 atoms, 36 k-points): from 28 s (bands at 32 k-points) to 79 s (bands at 149 k-points) on 16 vCPUs (AMD EPYC), summing to 3.8 min.", "BoltzTraP2, band interpolation and Boltzmann transport (19 atoms, 12 bands, 373 irreducible k-points): 7 s on 4 vCPUs (AMD EPYC).", "BoltzTraP2, band interpolation and search for valleys (19 atoms, 12 bands, 373 irreducible k-points): 4 s on 4 vCPUs (AMD EPYC).", "Together these used 61 vCPU-minutes."]}}